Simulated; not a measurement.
{"formula": "Hf2RuPdBi2", "space_group": "I-42d", "property": "point defect", "of": {"defect": "Sn on Bi's site"}, "method": {"name": "HSE06 supercell at one k-point, with the atoms held where r²SCAN left them after a search in PBEsol, and corrected for its size", "program": "VASP 6.6.1, with our DFT code for the band gap and the permittivities, and pydefect 0.10.1 for the correction"}, "notes": ["Charges from +1 to −1 were calculated, in a supercell of 60 atoms whose images lie 12.0 Å apart. There, at one mean-value k-point, away from Γ, VASP relaxed nine defect structures with PBEsol, and then, with r²SCAN, the best at each charge that the defect held. A relaxation stops, often at its first step in the second functional, once it is predicted to gain under 4 meV more in the first or 8 meV in the second, and that gain is counted. One that runs out of steps may have up to 50 meV left. The size correction (after Kumagai and Oba) uses a static permittivity of 25 to 26 by axis, from our DFT code's perturbation theory with r²SCAN. That functional gives this crystal a direct gap of only 0.34 eV, so the permittivity is a rough one, from a coarse k-mesh that avoids the points of high symmetry.", "This method can miss carriers that trap themselves on low-spin Co in its oxides, so it may miss one on Pd and Ru here, and a shallow level may in truth be deep.", "Only the nearest neighbours are listed, so longer bonds may be left out.", "A shallow level's depth isn't the hybrid's own, since the model takes its mass and permittivity from the study in r²SCAN.", "The remaining notes are on the crystal's structure and ground state.", "Without spin–orbit coupling, the gap in r²SCAN of a compound of Pb, Bi or Po can be far wider than the real one, as it is in PbTe and Bi₂Te₃."], "values": {"host_band_gap_eV": 0.55, "stable_charges": [0, -1], "transition_levels": [{"charges": "0/-1", "above_valence_band_eV": 0.0, "below_conduction_band_eV": 0.55, "kind": "shallow acceptor"}]}, "structure": {"cell": {"a": 6.424, "c": 12.797}, "sites": [["Hf", "8d", 0.2403, 0.25, 0.125], ["Ru", "4a", 0, 0, 0], ["Pd", "4b", 0, 0, 0.5], ["Bi", "8d", 0.7517, 0.25, 0.125]], "relaxed_in": "r²SCAN", "starting_structure": "a calculated one from the Open Quantum Materials Database"}, "ground_state": {"method": "r²SCAN", "program": "our DFT code", "energy_above_hull_meV_per_atom": 31, "magnetic_order": "none"}, "notes_on_the_results": {"notes": ["VASP then ran HSE06 on two of the defect's structures and on the perfect cell, with the atoms held. Those are the states that were stable in r²SCAN or might become so, and the hybrid hasn't tested any other charge. The valence-band top is the perfect cell's highest level, moved by r²SCAN's step from its k-point to the true top, and the gap of 0.6 eV is HSE06's by our DFT code. These values leave out spin–orbit coupling, which widens the ground state's gap by 0.03 eV.", "As the Fermi level rises through the gap, the defect's charge goes from 0 to −1. (0/−1) is shallow: no deeper state of its hole was found, and a hydrogen-like model with a calculated band mass of 0.45 free-electron masses binds it by under 0.01 eV. No positive state was found to be stable in the gap.", "Counting from the valence-band top, the study from r²SCAN's energies, in the same gap, has (0/−1) shallow, under 0.01 eV from the valence-band top by a hydrogen-like model.", "At a charge of −1, it has 2 Ru at 2.75 Å, 2 Pd at 2.75 Å and 6 Hf at 3.08 to 3.24 Å, where Bi had 2 Ru at 2.77 Å, 2 Pd at 2.78 Å and 6 Hf at 3.14 to 3.29 Å."], "on_the_method": {"known_error": "Only two deep acceptors' levels were checked, which were 0.06 and 0.13 eV deeper than measured."}}, "run_times": {"this_property": ["Our DFT code, r²SCAN single point (12 atoms, 32 k-points): 10 s on 4 vCPUs (AMD EPYC).", "Our DFT code, HSE06 single point with band energies (12 atoms, 75 k-points, bands at 2 k-points): 2.3 min on 16 vCPUs (AMD EPYC).", "Our DFT code, r²SCAN single point with band energies (12 atoms, 75 k-points, bands at 4 k-points): 17 s on 4 vCPUs (AMD EPYC).", "Our DFT code, r²SCAN DFPT permittivity and Born charges with their ground state (12 atoms, 32 k-points): 19 min on 4 vCPUs (AMD EPYC).", "Our DFT code, r²SCAN DFPT Γ-point phonons with their ground state (12 atoms, 32 k-points): 15 min on 16 vCPUs (AMD EPYC).", "pydefect, finite-size charge corrections, 10 runs: 2 s each on 4 vCPUs, summing to 20 s.", "Its runs, timed or not, include those on the perfect crystal, and the semilocal search for the defect's structures."]}}